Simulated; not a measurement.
{"formula": "FeNiPt", "space_group": "Cm", "property": "plasma frequency and Fermi velocity", "method": {"name": "r²SCAN", "program": "The DFT code and BoltzTraP2 26.3.1", "known_error": "In our tests on 28 metals, its plasma frequencies missed the measured ones by 13% in the median and were mostly too high, most of all in the magnets Fe and FeSn, at 1.7 and 2.6 times the measured."}, "notes": ["BoltzTraP2 interpolated the bands from 2018 irreducible k-points. The sums over the Fermi surface are at 300 K, without spin–orbit coupling. The plasma frequency is Drude's, unscreened. All electrons are taken to have one mean free path λ, which isn't calculated. Correlations that make electrons heavier are left out.", "These are the figures of the magnetic order that is given, and can change much with that order.", "The remaining notes are on the crystal's structure and ground state.", "r²SCAN puts the magnetic metals Cr, Fe and Co too low in energy beside many of their compounds, so one that has been made can seem unstable, most of all where that element is among its competing phases.", "r²SCAN can give a metal moments that are too large, or that the real one lacks, and can choose the wrong order."], "structure": {"cell": {"a": 8.249, "b": 3.75, "c": 5.249, "beta": 108.45}, "sites": [["Fe", "2a", 0, 0, 0], ["Fe", "2a", 0.3275, 0, 0.1832], ["Ni", "2a", 0.3334, 0, 0.6769], ["Ni", "2a", 0.6597, 0, 0.335], ["Pt", "2a", 0.6724, 0, 0.8501], ["Pt", "2a", 0.9905, 0, 0.4896]], "relaxed_in": "r²SCAN", "starting_structure": "a calculated one from the Alexandria database"}, "values": {"plasma_frequency_eV": 5.48, "rms_fermi_velocity_1e5_m_per_s": 4.52, "resistivity_times_mean_free_path_1e-16_ohm_m2": 10.3, "lowest_plasma_frequency_eV": 5.36, "highest_plasma_frequency_eV": 5.65, "resistivity_times_mean_free_path_along_best_axis_1e-16_ohm_m2": 9.49, "resistivity_times_mean_free_path_along_worst_axis_1e-16_ohm_m2": 11.4, "spin_polarisation_of_current_percent": 65}, "ground_state": {"method": "r²SCAN", "program": "dft", "energy_above_hull_meV_per_atom": 65, "magnetic_order": "ferromagnetic"}, "notes_on_the_results": {"notes": ["The plasma frequency is 5.65 eV at 7° from a, 5.42 at 7° from the normal to the ab plane and 5.36 along b, with a root mean square of 5.48.", "The resistivity times λ is 9.49 × 10⁻¹⁶ Ω m² along a, 10.3 along b and 11.4 normal to the ab plane, with a harmonic mean of 10.3.", "The mean plasma frequency is 4.97 eV for the majority spin and 2.30 eV for the minority spin, which add in squares. In these sums the two spins have 0.15 and 0.57 states per eV and atom, with root-mean-square velocities of 9.09 and 2.13 × 10⁵ m/s. With one relaxation time, the current's spin polarisation is 65%, in favour of the majority spin."]}, "run_times": {"this_property": ["r²SCAN single point with band energies, 9 runs (6 atoms, 1,280 k-points, spin-polarised): from 19 s (bands at 262 k-points) to 71 s (bands at 505 k-points) on 16 vCPUs, summing to 6.7 min.", "BoltzTraP2, band interpolation and Boltzmann transport, 3 runs (6 atoms, 11 bands): from 23 s (262 irreducible k-points) to 39 s (2,018 irreducible k-points) on 4 vCPUs (Intel Xeon), summing to 92 s.", "Together these used 1.9 vCPU-hours."]}}